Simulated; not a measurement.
{"series": "Scattering at the faces of W (bcc), with one adsorbed O in the cell", "what_changes": "the face", "about": "These values are gathered from the members' own records, and the series may have further members that aren't given here. A pair of members is compared in the methods that have both. The methods disagree on it if two put it in opposite orders, each by more than any stated margin, and it's otherwise too close to tell if one is within that margin. Signs are counted likewise. A percentage is null where the mean size is within the margin. Agreement between methods doesn't show that they're right.", "quantities": [{"quantity": "the defect's cross-section, in Å²", "methods_and_checks": ["Plane-wave PAW DFT in the DFT code gave the probabilities with which the face reflects each Bloch state at the Fermi level of a half-infinite crystal into each other one. Boltzmann's equation then gave what that costs a current along the face, with the crystal's own band velocities and one mean free path for all states. Nothing is fitted. Structures were relaxed in r²SCAN (with rVV10 under a sheet), in cells about 1 nm wide, but for steps and ordered layers. A learned potential first relaxed any defects and roughness, and annealed or melted any cover that was laid at random, which may have ordered. All methods share those structures. Faces and their endings were chosen by their geometry, and not by their energies. drift_lost is 0 for a face that keeps every electron's velocity along it, and 1 for a diffuse one, and it passes 1 where electrons are turned back. One minus it is the specularity that gives a thick film the same resistivity under Fuchs' boundary condition on this crystal's own Fermi surface. That isn't the one that the free-electron formula would fit, nor the share that keeps its wavevector. The added resistivity times the thickness is for one such face on a film that is much thicker than the mean free path, and doesn't depend on that path. Both are means over the current's directions in the face, unless one is named. A point defect's cross-section is the rise in drift_lost over the flat bare face's, times the area for each defect. The atoms are frozen. Left out are roughness on scales beyond the cell, any conduction by surface states or by a covering layer itself, collisions while an electron lingers at the face, and a thin film's own quantised bands. This method missed its lab check. The main method differed from 14 measured rises in resistivity of thin single-crystal films, of 6 elemental metals, by a factor of 1.8 on average (all too low), with a guessed roughness or cover and the other face diffuse. In the one magnet it was over fourfold too low. It differed from 12 measured effects of covering or roughening a face by a factor of 2.0 on average, and on differences between one metal's covers did hardly better than predicting none. Nearly all of those measurements are from one laboratory. No compound has a firm check. Earlier calculations of scattering at faces missed too. For adsorbates in eight small cells, a cutoff of 570 eV, a thicker slab and a denser self-consistent mesh each moved drift_lost by at most 1.5%, four times the summed k-points by at most 3% (but one bare face's by 7%), and a deeper and finer relaxation by at most 6%. Cells 1.5 times as wide moved it by at most 3% for four rough faces and by +13% for an oxidised one, and raised four lone adsorbates' cross-sections by 0 to 23%. A smearing of 0.2 eV can itself change a face's reflections. Quantum wave packets, in tight-binding models fitted to DFT, were run on wide unrelaxed films 4 to 10 nm thick, with a lifetime of 15 fs. Their rise over the bulk's resistivity was the following multiple of this model's for the same finite film: 1.07 to 1.4 for rough Cu(111) and Cu(100), 1.4 to 1.6 for rough Rh(111), 1.6 to 2.4 for rough Mo(100), 0.8 to 0.9 for flat Cu(111), 1.2 to 1.3 for flat Rh(111), and 1.6 to 1.9 for flat Mo(100). On flat Cu(100) they gave a rise of 2 to 4%, where this model gives under 0.5%."], "members": [{"member": "W(110)", "note": "It has one in each 114 Å².", "r²SCAN": 21.7, "PBEsol": 22.1, "LAK": 23.5, "PBEsol+SOC": 24.0}, {"member": "W(100)", "note": "It has one in each 161 Å². In this cell the flat bare face is reconstructed, with its outermost atoms 0.27 Å rms off the crystal's period. It may differ in another cell or when warm.", "r²SCAN": 19.6, "PBEsol": 15.4, "LAK": 24.3, "PBEsol+SOC": 17.1}], "agreement": {"margin": 1.5, "all methods": {"on_each_member's_sign": {"agree": 2, "disagree": 0}, "on_each_pair's_order": {"agree": 0, "disagree": 0, "too_close_to_tell": 1}}, "PBEsol against r²SCAN": {"on_each_member's_sign": {"agree": 2, "disagree": 0}, "on_each_pair's_order": {"agree": 1, "disagree": 0}, "mean_difference": -1.9, "mean_absolute_difference_as_percent_of_the_mean_size": 11.1, "mean_absolute_difference_in_changes_between_members_as_percent_of_their_mean_size": 219.0}, "LAK against r²SCAN": {"on_each_member's_sign": {"agree": 2, "disagree": 0}, "on_each_pair's_order": {"agree": 0, "disagree": 0, "too_close_to_tell": 1}, "mean_difference": 3.25, "mean_absolute_difference_as_percent_of_the_mean_size": 15.7, "mean_absolute_difference_in_changes_between_members_as_percent_of_their_mean_size": 138.1}, "PBEsol+SOC against r²SCAN": {"on_each_member's_sign": {"agree": 2, "disagree": 0}, "on_each_pair's_order": {"agree": 1, "disagree": 0}, "mean_difference": -0.1, "mean_absolute_difference_as_percent_of_the_mean_size": 11.6, "mean_absolute_difference_in_changes_between_members_as_percent_of_their_mean_size": 228.6}}}, {"quantity": "the rise in resistivity times thickness for one defect on each nm², in µΩ cm nm", "methods_and_checks": ["Plane-wave PAW DFT in the DFT code gave the probabilities with which the face reflects each Bloch state at the Fermi level of a half-infinite crystal into each other one. Boltzmann's equation then gave what that costs a current along the face, with the crystal's own band velocities and one mean free path for all states. Nothing is fitted. Structures were relaxed in r²SCAN (with rVV10 under a sheet), in cells about 1 nm wide, but for steps and ordered layers. A learned potential first relaxed any defects and roughness, and annealed or melted any cover that was laid at random, which may have ordered. All methods share those structures. Faces and their endings were chosen by their geometry, and not by their energies. drift_lost is 0 for a face that keeps every electron's velocity along it, and 1 for a diffuse one, and it passes 1 where electrons are turned back. One minus it is the specularity that gives a thick film the same resistivity under Fuchs' boundary condition on this crystal's own Fermi surface. That isn't the one that the free-electron formula would fit, nor the share that keeps its wavevector. The added resistivity times the thickness is for one such face on a film that is much thicker than the mean free path, and doesn't depend on that path. Both are means over the current's directions in the face, unless one is named. A point defect's cross-section is the rise in drift_lost over the flat bare face's, times the area for each defect. The atoms are frozen. Left out are roughness on scales beyond the cell, any conduction by surface states or by a covering layer itself, collisions while an electron lingers at the face, and a thin film's own quantised bands. This method missed its lab check. The main method differed from 14 measured rises in resistivity of thin single-crystal films, of 6 elemental metals, by a factor of 1.8 on average (all too low), with a guessed roughness or cover and the other face diffuse. In the one magnet it was over fourfold too low. It differed from 12 measured effects of covering or roughening a face by a factor of 2.0 on average, and on differences between one metal's covers did hardly better than predicting none. Nearly all of those measurements are from one laboratory. No compound has a firm check. Earlier calculations of scattering at faces missed too. For adsorbates in eight small cells, a cutoff of 570 eV, a thicker slab and a denser self-consistent mesh each moved drift_lost by at most 1.5%, four times the summed k-points by at most 3% (but one bare face's by 7%), and a deeper and finer relaxation by at most 6%. Cells 1.5 times as wide moved it by at most 3% for four rough faces and by +13% for an oxidised one, and raised four lone adsorbates' cross-sections by 0 to 23%. A smearing of 0.2 eV can itself change a face's reflections. Quantum wave packets, in tight-binding models fitted to DFT, were run on wide unrelaxed films 4 to 10 nm thick, with a lifetime of 15 fs. Their rise over the bulk's resistivity was the following multiple of this model's for the same finite film: 1.07 to 1.4 for rough Cu(111) and Cu(100), 1.4 to 1.6 for rough Rh(111), 1.6 to 2.4 for rough Mo(100), 0.8 to 0.9 for flat Cu(111), 1.2 to 1.3 for flat Rh(111), and 1.6 to 1.9 for flat Mo(100). On flat Cu(100) they gave a rise of 2 to 4%, where this model gives under 0.5%."], "members": [{"member": "W(110)", "note": "It has one in each 114 Å².", "r²SCAN": 3.15, "PBEsol": 2.97, "LAK": 3.84, "PBEsol+SOC": 3.78}, {"member": "W(100)", "note": "It has one in each 161 Å². In this cell the flat bare face is reconstructed, with its outermost atoms 0.27 Å rms off the crystal's period. It may differ in another cell or when warm.", "r²SCAN": 3.82, "PBEsol": 2.67, "LAK": 5.57, "PBEsol+SOC": 3.45}], "agreement": {"margin": 0.2, "all methods": {"on_each_member's_sign": {"agree": 2, "disagree": 0}, "on_each_pair's_order": {"agree": 0, "disagree": 1}}, "PBEsol against r²SCAN": {"on_each_member's_sign": {"agree": 2, "disagree": 0}, "on_each_pair's_order": {"agree": 0, "disagree": 1}, "mean_difference": -0.665, "mean_absolute_difference_as_percent_of_the_mean_size": 19.1, "mean_absolute_difference_in_changes_between_members_as_percent_of_their_mean_size": 144.8}, "LAK against r²SCAN": {"on_each_member's_sign": {"agree": 2, "disagree": 0}, "on_each_pair's_order": {"agree": 1, "disagree": 0}, "mean_difference": 1.22, "mean_absolute_difference_as_percent_of_the_mean_size": 35.0, "mean_absolute_difference_in_changes_between_members_as_percent_of_their_mean_size": 158.2}, "PBEsol+SOC against r²SCAN": {"on_each_member's_sign": {"agree": 2, "disagree": 0}, "on_each_pair's_order": {"agree": 0, "disagree": 1}, "mean_difference": 0.13, "mean_absolute_difference_as_percent_of_the_mean_size": 14.3, "mean_absolute_difference_in_changes_between_members_as_percent_of_their_mean_size": 149.3}}}]}